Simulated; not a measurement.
{"series": "Knocking Ti, kicked with one shared ligand, off bare TiN(100), along the normal, after a modification (1 in the cell, or 1.4 per nm²)", "what_changes": "the modifier, and with it the site", "about": "These values are gathered from the members' own records, and the series may have further members that aren't given here. A pair of members is compared in the methods that have both. The methods disagree on it if two put it in opposite orders, each by more than any stated margin, and it's otherwise too close to tell if one is within that margin. Signs are counted likewise. A percentage is null where the mean size is within the margin. Agreement between methods doesn't show that they're right.", "quantities": [{"quantity": "the least kick that takes it off, in eV", "methods_and_checks": ["Molecular dynamics in r²SCAN in VASP, on few k-points, with each threshold found to within 3%. Where surfaces are compared, each has one site, chosen for its few bonds to the host, and beside a foreign atom if any is. It needn't be the easiest site. A group's atoms all get the same velocity, and the threshold for a recoil of just one of them could be quite different. A sample was searched again in other functionals. Three thresholds in r²SCAN were checked against electron-beam damage. A threshold's largest part is the energy to free an atom, which was checked by 24 elements' cohesive energies, without zero-point or spin–orbit terms. In r²SCAN those are a mean of 0.36 eV (6%) off, and the differences between elements 0.51 eV (25%), of which 94% have the right sign. The three thresholds meet the marks that were set beforehand, and those differences miss theirs, of 20%. Neither check has a surface of this sort, so it's unchecked."], "members": [{"member": "N replaced by 2 O: TiO from atom 52, with 8 bonds to N and Ti", "note": "Its own record lists doubts.", "r²SCAN": 12.1}, {"member": "N replaced by 3 Cl: TiCl from atom 48, with 7 bonds to N and Ti", "note": "TiCl₃ leaves.", "r²SCAN": 9.51}, {"member": "N replaced by 3 F: TiF from atom 49, with 8 bonds to N and Ti", "r²SCAN": 11.2}, {"member": "N replaced by O: TiO from atom 50, with 8 bonds to N and Ti", "r²SCAN": 10.7}]}, {"quantity": "the frozen removal energy, in eV", "methods_and_checks": ["In VASP, on few k-points. The energy to take the kicked atoms far away with every atom frozen, theirs and the slab's, as single points on the r²SCAN structure. The slab and the free atoms are each neutral, and each the lowest that a few starting spins led to. The other methods start from r²SCAN's electronic states, and only rVV10 has long-range dispersion. Nothing relaxes, so it's more than a desorption energy. It can't be measured."], "members": [{"member": "N replaced by 2 O: TiO from atom 52, with 8 bonds to N and Ti", "note": "Its own record lists doubts.", "r²SCAN": 13.16, "r²SCAN+rVV10": 13.58, "PBEsol": 13.86, "RPBE": 11.44}, {"member": "N replaced by 3 Cl: TiCl from atom 48, with 7 bonds to N and Ti", "r²SCAN": 9.3, "r²SCAN+rVV10": 9.78, "PBEsol": 10.68, "RPBE": 8.39}, {"member": "N replaced by 3 F: TiF from atom 49, with 8 bonds to N and Ti", "r²SCAN": 9.44, "r²SCAN+rVV10": 9.85, "PBEsol": 10.5, "RPBE": 8.11}, {"member": "N replaced by O: TiO from atom 50, with 8 bonds to N and Ti", "r²SCAN": 12.49, "r²SCAN+rVV10": 12.9, "PBEsol": 13.26, "RPBE": 10.86}], "agreement": {"margin": 0.1, "all methods": {"on_each_member's_sign": {"agree": 4, "disagree": 0}, "on_each_pair's_order": {"agree": 5, "disagree": 1}}, "r²SCAN+rVV10 against r²SCAN": {"on_each_member's_sign": {"agree": 4, "disagree": 0}, "on_each_pair's_order": {"agree": 5, "disagree": 0, "too_close_to_tell": 1}, "mean_difference": 0.43, "mean_absolute_difference_as_percent_of_the_mean_size": 3.9, "mean_absolute_difference_in_changes_between_members_as_percent_of_their_mean_size": 1.5}, "PBEsol against r²SCAN": {"on_each_member's_sign": {"agree": 4, "disagree": 0}, "on_each_pair's_order": {"agree": 5, "disagree": 1}, "mean_difference": 0.977, "mean_absolute_difference_as_percent_of_the_mean_size": 8.8, "mean_absolute_difference_in_changes_between_members_as_percent_of_their_mean_size": 15.9}, "RPBE against r²SCAN": {"on_each_member's_sign": {"agree": 4, "disagree": 0}, "on_each_pair's_order": {"agree": 5, "disagree": 1}, "mean_difference": -1.4, "mean_absolute_difference_as_percent_of_the_mean_size": 12.6, "mean_absolute_difference_in_changes_between_members_as_percent_of_their_mean_size": 18.7}}}]}